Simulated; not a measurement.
{"formula": "LaAu3Te3", "space_group": "R-3", "property": "Bader charges", "method": {"name": "r²SCAN+rVV10, with Bader's analysis of the density", "program": "our DFT code", "known_error": "In our tests on over 100 crystals, our DFT code's and VASP's mean charges of an element differed by 0.01 e in the median, and by about 0.3 e at most, in perchlorates, where our DFT code's match a calculation with all the electrons."}, "notes": ["A Bader charge is not an oxidation state: in a salt it's usually smaller, and in an alloy it also counts how the atoms share the space.", "Our own script averages the atoms' charges, and gives any maximum of the density on a bond between two like atoms of a non-metal or metalloid to those atoms.", "Electrons between the atoms, as in an electride, count as an atom's unless the density has a maximum there.", "The values leave out spin–orbit coupling."], "values": {"mean_charges_e": {"La": 1.71, "Au": -0.34, "Te": -0.23}, "mean_basin_volumes_Å3": {"La": 22.0, "Au": 27.0, "Te": 32.6}}, "structure": {"cell": {"a": 8.002, "c": 21.762}, "sites": [["La", "6c", 0, 0, 0.1666], ["Au", "18f", 0.0026, 0.3655, 0.6023], ["Te", "18f", 0.0011, 0.3103, 0.4163]], "relaxed_in": "r²SCAN+rVV10", "starting_structure": "a calculated one from the Alexandria database"}, "ground_state": {"method": "r²SCAN+rVV10", "program": "our DFT code", "energy_above_hull_meV_per_atom": 146, "magnetic_order": "none"}, "run_times": {"this_property": ["Our DFT code, r²SCAN+rVV10 single point with Bader charges (14 atoms, 6×6×6 k-mesh): 25 s on 16 vCPUs (AMD EPYC)."]}}